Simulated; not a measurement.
{"material": "amorphous In₂Ga₂ZnO₇", "nominal_atomic_percent": {"Ga": 16.67, "In": 16.67, "O": 58.33, "Zn": 8.33}, "how_its_cells_were_made": "The learned potential PET-MAD-S 1.6 cooled 6 melts of about 102 atoms (starting temperature 3100 to 3500 K) at 69 to 77 K/ps, with its pressure corrected to DFT's, to 45% of their starting temperature, and then to 300 K in a few ps. VASP, in r²SCAN+rVV10 without spin, then relaxed each glass's atoms and volume at 0 K. Springs kept the hot anions from pairing. So fast a quench leaves more disorder than a real glass has, and the composition may really crystallise or unmix.", "cell": "Number 3 of 6. One cell's values scatter about the glass's.", "atoms_in_the_cell": {"Ga": 17, "In": 17, "O": 59, "Zn": 8}, "structure": {"method": "A learned potential's quench, last relaxed in r²SCAN+rVV10 by our DFT code.", "cubic_cell_side_angstrom": 10.687, "positions_angstrom": {"Ga": [[9.22, 3.01, 10.4], [1.74, 2.87, 9.44], [1.34, 9.74, 1.65], [6.46, 2.12, 0.78], [1.12, 2.39, 1.79], [10.23, 3.39, 4.24], [1.03, 7.7, 5.79], [4.95, 2.59, 8.76], [9.36, 6.03, 9.31], [2.89, 6.01, 7.96], [4.47, 9.12, 8.72], [9.37, 5.68, 2.97], [1.07, 5.42, 0.11], [5.01, 1.2, 5.71], [4.13, 2.14, 3.04], [9.07, 1.15, 2.4], [10.35, 1.77, 7.55]], "In": [[2.01, 5.18, 3.37], [0.1, 4.84, 6.65], [6.26, 8.79, 6.01], [7.4, 0.43, 8.38], [6.62, 3.88, 3.69], [9.11, 8.09, 0.66], [3.45, 8.51, 4.48], [7.54, 3.58, 7.36], [8.15, 6.41, 5.95], [2.58, 2.94, 6.25], [3.72, 4.4, 0.77], [8.86, 8.75, 3.8], [5.9, 10.15, 3.02], [1.35, 0.37, 4.58], [3.61, 0.3, 0.12], [6.1, 6.78, 2.67], [8.38, 1.09, 5.28]], "O": [[5.68, 2.08, 4.16], [6.8, 4.72, 5.76], [2.5, 5.12, 9.55], [6.03, 4.09, 8.78], [0.09, 6.99, 10.18], [9.93, 8.04, 5.57], [8.51, 2.56, 3.65], [5.96, 1.33, 9.82], [7.35, 8.64, 1.91], [5.05, 9.25, 10.53], [10.29, 9.75, 1.07], [5.14, 6.06, 0.74], [6.79, 1.64, 6.64], [1.13, 1.18, 6.47], [1.15, 6.54, 7.27], [7.22, 7.46, 4.41], [3.57, 4.81, 6.78], [8.74, 2.33, 8.7], [0.5, 1.96, 3.46], [9.54, 5.25, 4.82], [0.3, 9.33, 8.54], [5.3, 3.2, 1.72], [3.36, 7.64, 8.7], [1.86, 0.8, 1.17], [8.37, 9.94, 9.84], [3.21, 1.62, 4.68], [9.7, 10.68, 3.75], [3.54, 2.55, 9.97], [4.65, 7.5, 5.92], [4.82, 10.17, 4.97], [7.81, 7.98, 7.24], [4.21, 2.0, 7.19], [2.05, 6.89, 4.49], [9.17, 0.23, 7.07], [1.12, 3.43, 7.8], [7.6, 3.51, 0.37], [9.56, 2.86, 6.13], [0.56, 1.4, 9.2], [1.97, 9.28, 5.96], [3.2, 10.46, 8.84], [4.54, 0.64, 1.97], [0.03, 4.47, 2.63], [7.34, 0.73, 1.7], [5.8, 9.88, 7.74], [1.24, 4.06, 5.06], [4.93, 5.25, 3.69], [7.64, 5.31, 2.54], [4.67, 8.34, 2.72], [8.98, 5.31, 7.65], [9.96, 1.92, 1.01], [9.83, 7.37, 2.52], [10.13, 4.56, 10.07], [7.97, 6.66, 10.28], [7.34, 10.1, 4.61], [1.91, 9.55, 3.33], [2.42, 8.86, 0.45], [2.32, 5.97, 1.43], [2.8, 3.35, 2.53], [1.44, 3.55, 0.42]], "Zn": [[9.47, 8.96, 7.38], [1.75, 10.37, 7.62], [3.94, 7.71, 0.86], [4.88, 5.61, 5.61], [10.29, 10.62, 10.01], [6.83, 9.72, 0.3], [6.65, 5.17, 10.49], [1.57, 8.22, 9.48]]}}, "density": {"method": "The volume that VASP's r²SCAN+rVV10 gave after the learned potential's quench.", "known_error": "It was 4% from the measured density (root mean square) in 45 oxide glasses and dense films.", "g_per_cm3": 6.26}, "thermal_conductivity": {"method": "Calculated by the harmonic theory of Allen and Feldman, in r²SCAN+rVV10 without spin, by our plane-wave PAW DFT code. That relaxed the cell's atoms again at its volume, to 0.003 eV/Å, and found its force constants by perturbation theory, at 500 eV and Γ. They were interpolated to 4×4×4 wavevectors, with the long-ranged forces of the Born charges. A mode's diffusivity sums its couplings to the others by the heat flux, and we gave that sum's delta function a Gaussian's standard deviation of 1 meV, which is four spacings of the lower half of the modes. The modes have Bose–Einstein statistics, and the structure is frozen at every temperature. Anharmonicity, the long free paths of sound waves, any electrons' heat and a film's interfaces are left out.", "known_error": "It usually reads low, and it failed its check on films. For about 55 bulk oxide glasses at room temperature, it gave a median 0.8 of the measured value, and 0.65 to 1.1 for eight in ten. About a quarter of those were measured as diffusivities, which we multiplied by our own heat capacities. For 19 oxide and nitride films the median was 0.8 too, but that range was 0.5 to 1.6, and it predicted the changes between one laboratory's films no better than assuming none. In–Zn and In–Ga–Zn oxides read 0.45 to 0.75, and no oxide of Hf or Zr could be checked. Other temperatures are nearly unchecked, and the cold values can be much lower still, as Si₃N₄'s was at 100 K.", "at_300_k_w_per_m_k": 0.828, "along_x_y_and_z_at_300_k_w_per_m_k": [0.812, 0.855, 0.816], "by_temperature_w_per_m_k": {"100 K": 0.458, "150 K": 0.609, "200 K": 0.711, "250 K": 0.78, "300 K": 0.828, "400 K": 0.885, "500 K": 0.916, "600 K": 0.934}}, "dielectric_response": {"method": "Perturbation theory in r²SCAN+rVV10 by our DFT code, on a shifted 2×2×2 mesh, with the ions' part from the harmonic modes at Γ. One soft mode can dominate that part in a cell.", "known_error": "These weren't themselves checked against measurements. In 356 oxide cells both constants were a median 2% above those of a method in VASP, whose static constant erred by about 25% against measured oxides. That one was 1.6 to 1.8 times too high for five of nine films with much La or Zr, and only 0.4 to 0.6 of the four highest measured constants, those of Nb₂O₅, SrTa₂O₆, LaLuO₃ and a bismuth borate.", "electronic_dielectric_constant": 4.17, "static_dielectric_constant": 14.3, "mean_born_charges_e": {"Ga": 2.98, "In": 3.27, "O": -2.1, "Zn": 2.18}}, "run_times": ["r²SCAN+rVV10 relaxation, perturbation theory with a field and Allen–Feldman sums in our DFT code (101 atoms): 703 s on 16 vCPUs (AMD EPYC)."]}